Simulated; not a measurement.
{"formula": "AgInF5", "space_group": "Immm", "property": "magnetic ground state among collinear orders", "method": {"name": "r²SCAN", "program": "dft", "known_error": "On insulators without a U in our tests, it told rightly whether a magnet has a net moment or is an antiferromagnet in 124 of 135, missed measured ordered moments by 0.4 μB on average, and gave an order to 9 of 22 that really have none. Its competing phases and elements may have used any of our builds. Put on one zero, their energies agreed within 0.13 meV per atom in nine of ten, but about one magnetic run in fifty ended in another state."}, "notes": ["The moments are spins alone, and a site's is that within a sphere whose radius is about 0.4 of its atom's shortest bond.", "A label such as F3 counts that element's sites, in the structure's order."], "caution": "Some of these results are doubtful; see the notes after them.", "values": {"magnetic_order": "antiferromagnetic", "kind_of_order_is_decided_in_this_method": true, "net_moment_μB_per_formula_unit": 0.0, "site_moments_μB": {"Ag": [0.56, -0.56], "F3": [0.09, -0.09]}, "list_of_orders": [{"order": "the ground state's order (spins opposed in all of the Ag–Ag pairs at 4.08 Å, half at 5.67 Å and none at 6.69 Å)", "energy_meV_per_magnetic_atom": -22}, {"order": "spins opposed in all of the Ag–Ag pairs at 4.08 Å, half at 5.67 Å and all at 6.69 Å", "energy_meV_per_magnetic_atom": -21}, {"order": "spins opposed in none of the Ag–Ag pairs at 4.08 Å, all at 5.67 Å and none at 6.69 Å", "energy_meV_per_magnetic_atom": -9.9}, {"order": "spins opposed in none of the Ag–Ag pairs at 4.08 Å, half at 5.67 Å and all at 6.69 Å", "energy_meV_per_magnetic_atom": -6.3}, {"order": "parallel spins", "energy_meV_per_magnetic_atom": 0}]}, "structure": {"cell": {"a": 4.082, "b": 6.689, "c": 8.209}, "sites": [["Ag", "2a", 0, 0, 0], ["In", "2c", 0.5, 0.5, 0], ["F", "2d", 0.5, 0, 0.5], ["F", "4h", 0, 0.307, 0.5], ["F", "4i", 0, 0, 0.2462]], "relaxed_in": "r²SCAN", "starting_structure": "a calculated one from the Alexandria database"}, "ground_state": {"method": "r²SCAN", "program": "dft", "energy_above_hull_meV_per_atom": 74}, "notes_on_the_results": {"notes": ["By their coarse meshes of k-points, the list's energies can be several meV off.", "Spins are opposed in all of the Ag–Ag pairs at 4.08 Å and in half at 5.67 Å. The spins form alternating (101) layers, 3.7 Å apart.", "This is the lowest state found from six collinear starts. The list's distances and energies, per Ag, are from rougher runs with fewer k-points, on the structure relaxed from parallel spins. With the full k-points, and relaxed only where that promised a gain, this state lies 22 meV per Ag below parallel spins. Relaxing this order promised next to no gain, so its structure is the one to which the parallel start relaxed. The list leaves out the state without moments, which lies at +190.", "Without a U, the gap in r²SCAN of a compound with moments on an open d shell can be several times too narrow."]}}